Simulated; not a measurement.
{"formula": "TiNiCu", "space_group": "Pnma", "property": "Bader charges", "method": {"name": "r²SCAN, with Bader's analysis of the density", "program": "our DFT code", "known_error": "In our tests on over 100 crystals, our DFT code's and VASP's mean charges of an element differed by 0.01 e in the median, and by about 0.3 e at most, in perchlorates, where our DFT code's match a calculation with all the electrons."}, "notes": ["A Bader charge is not an oxidation state: in a salt it's usually smaller, and in an alloy it also counts how the atoms share the space.", "Our own script averages the atoms' charges, and gives any maximum of the density on a bond between two like atoms of a non-metal or metalloid to those atoms.", "Electrons between the atoms, as in an electride, count as an atom's unless the density has a maximum there."], "values": {"mean_charges_e": {"Ti": 1.41, "Ni": -0.81, "Cu": -0.6}, "mean_basin_volumes_Å3": {"Ti": 9.6, "Ni": 14.5, "Cu": 13.8}}, "structure": {"cell": {"a": 6.22, "b": 3.102, "c": 7.847}, "sites": [["Ti", "4c", 0.1216, 0.25, 0.241], ["Ni", "4c", 0.1301, 0.25, 0.909], ["Cu", "4c", 0.1233, 0.25, 0.5756]], "relaxed_in": "r²SCAN", "starting_structure": "a calculated one from the Open Quantum Materials Database"}, "ground_state": {"method": "r²SCAN", "program": "our DFT code", "energy_above_hull_meV_per_atom": 0, "magnetic_order": "none"}, "run_times": {"this_property": ["Our DFT code, r²SCAN single point with Bader charges (12 atoms, 600 k-points): 53 s on 4 vCPUs (AMD EPYC)."]}}